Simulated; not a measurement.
{"formula": "BaAg2S2", "space_group": "P-3m1", "property": "point defect", "of": {"defect": "Gd on Ag's site"}, "method": {"name": "r²SCAN supercell at one k-point, searched from several starting structures in PBEsol, corrected for its size, and set against HSE06's band edges, with the 4f electrons of Gd held in the core, as many as Gd³⁺ has, but put in the valence for a final correction to the energy", "program": "VASP 6.6.1, with our DFT code for the band edges and the permittivity, and pydefect 0.10.1 for the correction", "known_error": "This sort of defect wasn't checked systematically, but donors' levels deeper than 0.1 eV were 0.4 eV from measured ones on average, and anion vacancies' 0.6 eV; any level at which the 4f shell of Gd gains or loses an electron is missing, and so is any charge that needs one; formation energies were 0.5 eV off for Schottky and Frenkel pairs, nearly all in halides, and a like calculation of neutral oxygen vacancies was 0.8 eV off. The correction for Gd's 4f electrons hasn't been checked against measurement."}, "notes": ["Charges from +2 to 0 were calculated, in a supercell of 50 atoms whose images lie 10.5 Å apart. There, at one mean-value k-point, away from Γ, VASP relaxed ten defect structures with PBEsol, and then, with r²SCAN, the best at each charge that the defect held. A relaxation stops, often at its first step in the second functional, once it is predicted to gain under 4 meV more in the first or 8 meV in the second, and that gain is counted. One that runs out of steps may have up to 50 meV left. The size correction (after Kumagai and Oba) uses a static permittivity of 13.4 to 15.9 by axis.", "Only the nearest neighbours are listed, so longer bonds may be left out.", "The remaining notes are on the crystal's structure and ground state.", "A real form can lie above another if it is made at high pressure or temperature. DFT can also misrank two forms, as r²SCAN puts rutile above anatase, and hcp Co above bcc.", "r²SCAN puts Cu's and Ag's filled d levels too high, so such a compound's gap is typically 0.6 to 1.1 eV too narrow, and can close."], "caution": "The crystal's structure or ground state is in some doubt; see the notes after the results.", "values": {"host_band_gap_eV": 1.97, "stable_charges": [2, 1, 0], "further_charges_may_be_stable": true, "transition_levels": [{"charges": "+2/+1", "above_valence_band_eV": 1.91, "below_conduction_band_eV": 0.05, "kind": "shallow donor"}, {"charges": "+1/0", "above_valence_band_eV": 1.95, "below_conduction_band_eV": 0.01, "kind": "shallow donor"}], "formation_energy_with_fermi_level_at_valence_band_top_eV": {"+2": 0.12, "+1": 2.03, "0": 3.98}, "formation_energy_with_fermi_level_in_mid_gap_eV": 2.08, "growth_for_these_energies": {"favours_the_defect": "most", "chemical_potentials_from_elements_at_0_K_eV": {"Gd": -5.83, "Ag": 0.0}, "in_equilibrium_with": ["the phases into which the crystal would decompose, in its place", "elemental Ag", "solid BaS from the Materials Project", "solid BaAg₈S₅ from the Materials Project", "solid Ba₂GdAg₅S₆ (structure by analogy)"]}}, "structure": {"cell": {"a": 4.385, "c": 7.241}, "sites": [["Ag", "2d", "1/3", "2/3", 0.3764], ["Ba", "1a", 0, 0, 0], ["S", "2d", "1/3", "2/3", 0.7441]], "relaxed_in": "r²SCAN", "starting_structure": "a measured one from the Crystallography Open Database"}, "ground_state": {"method": "r²SCAN", "program": "our DFT code", "energy_above_hull_meV_per_atom": 26, "magnetic_order": "none"}, "notes_on_the_results": {"notes": ["Aligned by the mean electrostatic potential, HSE06's valence-band top lies 0.47 eV below r²SCAN's, and its conduction-band bottom 0.19 eV above r²SCAN's, whose gap is 1.30 eV with the supercell's settings. Unless it is said below, a deep level stays put while those edges move, so its depth changes by that edge's shift.", "The level (+2/+1) is shallow: no deeper state of its electron was found by a search that began in PBEsol, and a hydrogen-like model with a calculated band mass of 0.22 free-electron masses binds it by roughly 0.052 eV. The level (+1/0) is shallow: no deeper state of its electron was found by a search that began in PBEsol, and a hydrogen-like model with a calculated band mass of 0.22 free-electron masses binds it by roughly 0.013 eV.", "At a charge of +2, it has 4 S at 2.55 to 2.66 Å, where Ag had 4 S at 2.67 Å and 3 Ag at 3.10 Å (of which 3 Ag are now 3.39 to 3.49 Å away), and lies 0.3 Å off the site, and 3 Ag atoms have moved 0.6 to 0.8 Å off their sites.", "These energies put the crystal 7 meV per atom above its competing phases of other formulas, which is within the functional's error, so it is taken as level with them, which narrows the chemical potentials' range or fixes them.", "The 4f electrons of Gd are held in the core, so any band edge, level or trapping that they would bring is left out. But the competing phases have those electrons in the valence. So VASP repeated the finished supercell that way at a charge of +2, with the atoms held and seven more unpaired electrons, and likewise the ferromagnetic metal. That moved the formation energy by +0.20 eV at +2, which the energies here include. The change at +2 is taken to hold at charges of +1 and 0 too, where Gd's own state is much the same. No run was made at a negative charge, since the search stops where PBEsol shows no level of the defect's own for more electrons, so such a state isn't ruled out.", "The remaining notes are on the crystal's structure and ground state.", "The crystal lies 26 meV per atom above another structure of this formula, one from our own calculations in space group R-3."]}, "run_times": {"this_property": ["Our DFT code, r²SCAN single point (5 atoms, 108 k-points): 7 s on 4 vCPUs (Intel Xeon).", "Our DFT code, HSE06 single point (5 atoms, 144 k-points): 25 s on 16 vCPUs (Intel Xeon).", "Our DFT code, r²SCAN single point with band energies (5 atoms, 196 k-points, bands at 4 k-points): 9 s on 4 vCPUs (Intel Xeon).", "Our DFT code, r²SCAN DFPT Γ-point phonons, permittivity and Born charges with their ground state (5 atoms, 240 k-points, further k-points of its own for the field's response): 23 s on 16 vCPUs (AMD EPYC).", "pydefect, finite-size charge corrections, 7 runs: 2 to 4 s each on 4 vCPUs, summing to 19 s.", "Its runs, timed or not, include those on the perfect crystal, and any on an element, but not those behind its hull of competing phases."]}}